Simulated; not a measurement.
{"formula": "C8H4O4Zn", "space_group": "P2_1/c", "property": "effective masses", "method": {"name": "r²SCAN+rVV10 without spin–orbit coupling or phonons, as the bare bands' conductivity masses, averaged over each edge's carriers at 300 K", "program": "The DFT code and BoltzTraP2 26.3.1"}, "notes": ["The layers lie in the bc plane.", "A carrier's mass is the harmonic mean over directions.", "The distance to the next band is the least at one k-point, among the states within 0.1 eV of the edge.", "Coordinates of k are in the reciprocal axes of the conventional cell.", "The remaining notes are on the crystal's structure and ground state.", "The gap in r²SCAN+rVV10 is typically 20 to 30% too narrow, by our tests."], "caution": "Some of these results are doubtful; see the notes after them.", "values": {"electron_mass_mₑ": 6.4, "electron_masses_by_direction_mₑ": {"along b": 2.8, "at 5° from c": 14, "at 5° from the normal to the bc plane": 26}, "electron_mass_within_layers_mₑ": 4.6, "electron_density_of_states_mass_mₑ": 5.8, "effective_density_of_conduction_states_at_300_K_per_cm3": 3.5e+20, "conduction_bottom_at": "zone-boundary point k = (0.5, 0, 0)", "distance_to_the_next_conduction_band_eV": 0.0, "hole_mass_mₑ": 11, "hole_masses_by_direction_mₑ": {"at 5° from [10−1]": 7.8, "along b": 8.3, "at 11° from [101]": 31}, "hole_mass_within_layers_mₑ": 9.2, "hole_density_of_states_mass_mₑ": 10, "effective_density_of_valence_states_at_300_K_per_cm3": 8e+20, "valence_top_at": "near k = (0.37, 0, −0.48)", "distance_to_the_next_valence_band_eV": 0.0}, "structure": {"cell": {"a": 10.424, "b": 5.226, "c": 13.72, "beta": 109.76}, "sites": [["Zn", "4e", 0.0561, 0.0395, 0.3767], ["H", "4e", 0.307, 0.5536, 0.4637], ["H", "4e", 0.3636, -0.0206, 0.7622], ["H", "4e", 0.4868, 0.217, 0.508], ["H", "4e", 0.5151, 0.5667, 0.1585], ["C", "4e", 0.1346, 0.6684, 0.5605], ["C", "4e", 0.1694, 0.1781, 0.2425], ["C", "4e", 0.2375, 0.0408, 0.0887], ["C", "4e", 0.2527, 0.203, 0.1732], ["C", "4e", 0.3218, 0.0728, 0.0293], ["C", "4e", 0.3522, 0.1065, 0.6972], ["C", "4e", 0.4213, 0.2393, 0.5541], ["C", "4e", 0.4367, 0.0793, 0.6383], ["O", "4e", 0.045, 0.6661, 0.6041], ["O", "4e", 0.066, 0.1821, 0.7291], ["O", "4e", 0.1456, 0.6659, 0.9978], ["O", "4e", 0.2098, 0.4695, 0.8196]], "relaxed_in": "r²SCAN+rVV10", "starting_structure": "a measured one from the Crystallography Open Database"}, "ground_state": {"method": "r²SCAN+rVV10", "program": "dft", "energy_above_hull_meV_per_atom": 192, "magnetic_order": "none"}, "notes_on_the_results": {"notes": ["HSE06 puts the valence top at zone-boundary point k = (0.5, 0, 0), so the holes' masses may differ from these.", "The interpolation failed our checks on a uniform k-mesh of 84 points, so these masses are from one of 192, with any finer points near the band edges."], "on_the_method": {"known_error": "We have no test on bands as narrow as its electrons' and holes', whose masses depend strongly on the functional, and whose real carriers often hop as small polarons."}}, "run_times": {"this_property": ["r²SCAN+rVV10 single point with band energies, 12 runs (68 atoms, 18 k-points): from 11 s (bands at 5 k-points) to 2.5 min (bands at 398 k-points) on 16 vCPUs (AMD EPYC), summing to 15 min.", "BoltzTraP2, band interpolation and Boltzmann transport, 2 runs (68 atoms, 12 bands): 4 s (144 irreducible k-points) and 10 s (932 irreducible k-points) on 4 vCPUs (AMD EPYC).", "Together these used 4.1 vCPU-hours."]}}